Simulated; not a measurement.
{"material": "amorphous Ge₄₄Zr₃₁Nb₁₈Si₇ oxide", "family": "optical oxide films and glasses", "design": {"base": "Ge", "second": "Nb", "second_percent": 18, "third": "Si", "third_percent": 7, "fourth": "Zr", "fourth_percent": 31}, "nominal_atomic_percent": {"Ge": 14.24, "Nb": 5.83, "O": 67.64, "Si": 2.27, "Zr": 10.03}, "method": "One cell of this glass, which learned potentials quenched from the melt and DFT then relaxed. One cell's values scatter about the glass's. Springs kept the hot anions from pairing. So fast a quench leaves more disorder than a real glass has, and the composition may really crystallise or unmix. VASP then calculated the cells in r²SCAN+rVV10 at one k-point, without spin. A learned potential proposes how the ions follow a strain or a field, and directions in which it slides are pinned. That can leave one cell's modulus a fifth too high. The moduli are Voigt's averages, an upper bound. Neighbours are counted within 1.32 times the cation's usual distance to its three nearest anions, and their means are over the cations. The mean bond length averages each kind of bond's median. The formation energy is from the elements' crystals and molecules, with no correction. The electrons' responses are plain r²SCAN's. The spectrum is of independent electrons on a finer mesh, with the empty bands raised by HSE06's shift. Tauc's line is fitted where α is 30,000 to 200,000 per cm, and no gap is given where it ends well below the cells' lowest transitions. The index is at 633 nm, from ε∞ in a finite field, with that spectrum's dispersion.", "check_against_measurements": {"summary": "Against measurements on dense films and bulk glasses of oxides and oxynitrides, this method's mean error, and its root-mean-square error in a change, were: density 1% low and 5% (45 cases); Young's modulus 18% low and 21% (29 cases); index 1% high and 3% (34 cases); dielectric constant κ 3% low and 37% (76 cases); Tauc gap 13% low and 23% (31 cases, and 1 with no value). Over amorphous materials of all sorts, they were 1% high and 2% for 50 bond lengths, and 1% high and 13% for 53 coordination numbers. No formation energy or thermal conductivity was compared.", "properties": {"density": {"bar": "met", "least_change_taken_as_resolved": "12%"}, "Young's modulus": {"bar": "missed, with an error in a change of 21% (23% among films), against a bar of 11% and 64% for predicting no change", "least_change_taken_as_resolved": "26%"}, "refractive index": {"bar": "missed, with an error in a change of 4.1% among films, against a bar of 3.5% and 19% for predicting no change", "least_change_taken_as_resolved": "7%"}, "dielectric constant κ": {"bar": "missed, with an error in a change of 37% (45% among films), against a bar of 15% and 90% for predicting no change", "least_change_taken_as_resolved": "57%"}, "Tauc gap": {"bar": "missed, with an error in a change of 23%, against a bar of 9% and 39% for predicting no change", "least_change_taken_as_resolved": "26%"}, "mean bond length": {"bar": "missed, with an error in a change of 2.7% among films, against a bar of 2% and 22% for predicting no change", "least_change_taken_as_resolved": "4%"}, "mean coordination number": {"bar": "missed, with an error in a change of 13% (15% among films), against a bar of 10% and 69% for predicting no change", "least_change_taken_as_resolved": "17%"}}}, "known_limit": "In the comparison with measurements, five of nine films with much La or Zr had a calculated κ of 1.6 to 1.8 times the measured one, though two of LaLuO₃ had a third too little. So a rise in κ that comes from adding either may not be real.", "atoms_in_the_cell": {"Ge": 14, "Nb": 6, "O": 67, "Si": 2, "Zr": 10}, "density_g_per_cm3": 4.311, "youngs_modulus_gpa": 70.528, "mean_coordination": 5.188, "mean_bond_length_angstrom": 1.951, "formation_energy_ev_per_atom": -2.593, "static_dielectric_constant": 11.429, "refractive_index": 1.898, "tauc_gap_ev": 4.765, "bulk_modulus_gpa": 50.231, "shear_modulus_gpa": 27.855, "electronic_dielectric_constant": 3.484, "hse06_gap_between_levels_at_gamma_ev": 4.59, "failures": [], "structure_from_the_learned_potential": {"cubic_cell_side_angstrom": 11.407, "positions_angstrom": {"Ge": [[9.503, 4.048, 1.84], [1.381, 4.2, 8.587], [8.707, 9.61, 2.496], [3.534, 9.755, 1.517], [5.003, 4.684, 6.797], [9.659, 0.906, 6.643], [11.277, 2.754, 10.869], [7.787, 3.622, 6.377], [8.907, 1.103, 1.849], [6.48, 8.239, 4.332], [0.03, 5.896, 3.805], [6.235, 7.198, 10.427], [7.235, 9.573, 8.655], [3.886, 5.282, 9.741]], "Nb": [[9.659, 0.295, 10.054], [1.151, 7.225, 0.907], [4.742, 10.477, 6.727], [0.164, 6.49, 6.865], [4.782, 6.61, 2.039], [0.718, 1.608, 2.69]], "O": [[5.884, 6.312, 0.603], [8.683, 2.173, 5.947], [2.988, 2.438, 4.212], [5.874, 8.808, 9.469], [11.36, 1.045, 6.196], [1.983, 2.448, 1.567], [0.214, 7.322, 2.55], [10.932, 3.112, 1.184], [10.568, 0.648, 2.165], [8.696, 1.092, 0.076], [7.28, 8.632, 2.835], [4.088, 10.894, 8.426], [4.44, 6.969, 9.926], [7.628, 7.944, 11.17], [0.937, 5.397, 0.661], [2.284, 5.596, 9.143], [0.021, 7.908, 11.119], [2.55, 8.311, 4.367], [9.661, 6.809, 6.628], [1.865, 3.421, 7.112], [5.621, 6.367, 6.753], [7.989, 11.241, 2.583], [3.858, 8.698, 7.216], [6.961, 6.043, 9.297], [10.006, 5.178, 3.056], [2.541, 11.263, 5.92], [3.732, 9.838, 11.215], [1.608, 5.125, 3.391], [3.676, 5.05, 5.67], [1.329, 3.18, 10.021], [11.313, 7.446, 4.885], [1.46, 0.002, 3.457], [5.178, 9.071, 5.192], [11.355, 5.129, 8.143], [7.75, 8.04, 5.529], [9.881, 9.331, 3.788], [8.328, 8.325, 8.167], [0.923, 10.817, 7.916], [8.591, 4.754, 0.57], [9.184, 10.665, 6.403], [4.199, 4.884, 2.524], [4.979, 0.382, 5.435], [4.625, 4.313, 8.475], [6.535, 10.482, 7.354], [11.216, 8.416, 7.605], [1.857, 9.135, 1.769], [1.964, 6.831, 6.624], [0.362, 2.733, 4.025], [6.024, 3.312, 6.381], [8.217, 4.404, 7.934], [9.439, 1.096, 8.422], [1.763, 8.809, 9.362], [9.51, 9.399, 0.98], [0.156, 5.054, 5.451], [8.576, 2.69, 2.507], [4.615, 8.52, 2.095], [3.067, 6.691, 1.086], [9.952, 3.333, 9.955], [5.428, 6.845, 3.957], [10.67, 9.973, 9.658], [8.198, 10.361, 9.89], [11.298, 0.982, 10.732], [3.783, 4.331, 11.175], [0.299, 9.935, 5.493], [7.872, 5.126, 5.531], [3.959, 11.176, 2.409], [9.677, 6.517, 9.852]], "Si": [[0.492, 9.456, 8.661], [0.973, 11.154, 6.336]], "Zr": [[8.699, 4.913, 9.97], [3.753, 7.364, 5.669], [1.957, 3.874, 5.142], [7.715, 6.435, 7.15], [3.441, 0.56, 4.152], [2.615, 4.402, 1.388], [9.432, 8.388, 10.584], [3.714, 9.135, 9.38], [9.743, 8.813, 5.835], [0.877, 9.073, 3.691]]}}, "structure_relaxed_by_dft": {"cubic_cell_side_angstrom": 11.166, "positions_angstrom": {"Ge": [[9.057, 4.125, 1.987], [1.27, 3.721, 8.298], [8.537, 9.618, 2.374], [3.525, 9.607, 1.268], [4.959, 4.538, 6.544], [9.622, 0.799, 7.045], [0.222, 2.657, 10.995], [7.698, 3.34, 6.302], [8.352, 1.31, 2.186], [6.485, 8.113, 4.144], [0.018, 5.914, 3.644], [5.988, 7.056, 10.045], [7.042, 9.53, 8.275], [3.633, 5.165, 9.397]], "Nb": [[9.349, 0.179, 10.454], [1.099, 7.175, 0.551], [4.679, 10.437, 6.353], [0.253, 6.189, 6.827], [4.759, 6.482, 1.919], [0.446, 1.664, 2.7]], "O": [[5.7, 6.101, 0.403], [8.685, 1.914, 6.052], [2.733, 2.486, 3.522], [5.665, 8.644, 8.995], [0.206, 0.865, 6.755], [1.529, 2.519, 1.154], [0.399, 7.239, 2.378], [10.429, 3.069, 1.547], [9.968, 0.747, 2.659], [8.28, 1.283, 0.397], [7.317, 8.363, 2.624], [4.155, 10.821, 8.099], [4.167, 6.87, 9.559], [7.339, 7.867, 10.857], [0.972, 5.336, 0.41], [1.975, 5.292, 8.815], [10.599, 7.533, 11.117], [2.626, 8.224, 4.121], [9.588, 6.633, 6.433], [1.955, 3.172, 6.788], [5.6, 6.217, 6.552], [7.507, 11.051, 2.74], [3.766, 8.64, 6.893], [6.73, 5.838, 9.03], [9.618, 5.388, 3.043], [2.609, 11.07, 5.755], [3.774, 9.861, 10.751], [1.501, 4.987, 3.162], [3.7, 4.895, 5.346], [1.357, 2.581, 9.59], [0.016, 7.384, 4.75], [1.338, 0.001, 3.241], [5.18, 9.009, 4.933], [10.989, 4.598, 7.757], [7.702, 7.888, 5.374], [9.761, 9.258, 3.612], [8.13, 8.188, 7.957], [1.529, 10.065, 7.962], [8.205, 4.75, 0.629], [9.179, 10.333, 6.658], [4.261, 4.738, 2.459], [4.906, 0.605, 5.065], [4.424, 4.19, 8.176], [6.509, 10.457, 6.93], [11.09, 8.024, 7.723], [1.84, 9.032, 1.48], [2.026, 6.608, 6.408], [0.267, 2.556, 4.22], [5.93, 3.11, 6.176], [7.989, 4.036, 7.914], [9.382, 1.105, 8.772], [1.667, 8.271, 9.781], [9.169, 9.792, 0.722], [0.208, 4.966, 5.24], [8.008, 2.905, 2.804], [4.656, 8.415, 1.835], [2.995, 6.529, 1.171], [10.136, 3.523, 10.144], [5.398, 6.74, 3.827], [10.517, 9.757, 9.564], [7.914, 10.215, 9.606], [10.96, 0.913, 11.114], [3.604, 4.237, 10.847], [0.418, 9.705, 5.497], [7.889, 4.872, 5.513], [3.898, 11.048, 2.162], [9.282, 6.296, 9.191]], "Si": [[0.577, 9.025, 8.813], [1.181, 10.753, 6.467]], "Zr": [[8.56, 4.621, 9.814], [3.761, 7.231, 5.433], [1.936, 3.81, 4.91], [7.682, 6.184, 7.104], [3.324, 0.648, 3.841], [2.613, 4.357, 1.405], [9.038, 8.156, 10.01], [3.57, 9.081, 8.978], [9.649, 8.619, 5.72], [0.921, 8.976, 3.498]]}}, "run_times": ["melt and quench on the learned potential PET-MAD-S 1.6 (with VASP's single points, to correct its pressure), 6 runs (99 to 102 atoms): 7,192 to 11,000 s each on 4 vCPUs (AMD EPYC).", "r²SCAN+rVV10 relaxation in VASP, 6 runs (99 to 102 atoms): 450 to 1,460 s each on 16 vCPUs (AMD EPYC, Intel Xeon).", "r²SCAN response to a field in VASP, 4 runs (99 to 102 atoms): 2,281 to 4,487 s each on 16 vCPUs (AMD EPYC).", "r²SCAN+rVV10 force constants in VASP, 4 runs (99 to 102 atoms): 916 to 1,372 s each on 16 vCPUs (AMD EPYC).", "r²SCAN+rVV10 elastic constants in VASP, 6 runs (99 to 102 atoms): 1,687 to 2,680 s each on 16 vCPUs (AMD EPYC, Intel Xeon).", "HSE06 levels in VASP, 4 runs (99 to 102 atoms): 272 to 465 s each on 16 vCPUs (AMD EPYC, Intel Xeon).", "r²SCAN optical spectrum in VASP, 4 runs (99 to 102 atoms): 626 to 1,073 s each on 16 vCPUs (AMD EPYC, Intel Xeon)."]}